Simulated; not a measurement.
{"formula": "Ba2Cu2IrO6", "space_group": "C2/m", "property": "relaxed structure and formation energy", "method": {"name": "r²SCAN+U (U = 3 eV on Cu)", "program": "dft", "known_error": "On oxides, oxysalts and halides of mono- and divalent Cu in our tests, each left out of the fit of its elements' energies, it missed measured formation enthalpies by 0.02 eV per atom on average. Its competing phases and elements may have used one too. Put on one zero, their energies agreed within 0.13 meV per atom in nine of ten, but about one magnetic run in fifty ended in another state."}, "notes": ["A learned potential took the relaxation's first steps, and DFT finished it. No distortion of lower symmetry was looked for, except any that an order of spins or orbitals brings, so the crystal may be unstable against one.", "The values with spin–orbit coupling rest on a further run, with no atom moved and the spins started along c. All the others leave it out.", "The hull is built from a list of measured and predicted phases of these elements, in the same method. Most of those were relaxed by a learned potential and then loosely by DFT, which in a few left the potential's cell as it was.", "The energies of the metals with a U, and of O₂, F₂ and Cl₂, each have a shift that is fitted to measured formation enthalpies.", "A label such as O1 counts that element's sites, in the structure's order.", "The formation energy is relative to bcc Ba, Cu's fitted energy, fcc Ir and O₂'s fitted energy.", "Our list of phases has no other structure of this formula, so none was compared.", "Its gap is called direct or indirect in the zone of the magnetic cell, which is twice as large as the crystal's primitive cell and folds its bands.", "Its two gaps alone don't show whether spin–orbit coupling has inverted the bands.", "The magnetic orders were compared without spin–orbit coupling, which is strong on Ir, and can change which is lowest.", "r²SCAN+U can choose the wrong magnetic order, or give one to a crystal that really has none."], "caution": "Some of these results are doubtful; see the notes after them.", "structure": {"cell": {"a": 10.434, "b": 5.817, "c": 6.482, "beta": 127.2}, "sites": [["Ba", "4i", 0.2336, 0, 0.6764], ["Cu", "4i", 0.4084, 0, 0.2502], ["Ir", "2a", 0, 0, 0], ["O", "4i", 0.2336, 0, 0.2614], ["O", "8j", 0.0008, 0.2291, 0.7817]], "relaxed_in": "r²SCAN+U (U = 3 eV on Cu)", "before_relaxation": {"source": "a calculated one from the Alexandria database", "space_group": "R-3m", "cell": {"a": 5.93, "c": 15.98}, "sites": [["Ba", "6c", 0, 0, 0.2218], ["Cu", "6c", 0, 0, 0.4121], ["Ir", "3a", 0, 0, 0], ["O", "18h", 0.1509, 0.8491, 0.0788]]}}, "values": {"formation_energy_eV_per_atom": -1.666, "energy_above_hull_meV_per_atom": 72, "band_gap_eV": 0.22, "gap_is_direct": false, "least_direct_gap_eV": 0.27, "density_g_per_cm3": 7.31, "volume_Å3_per_atom": 14.24, "magnetic_order": "antiferromagnetic", "kind_of_order_is_decided_in_this_method": false, "net_moment_μB_per_formula_unit": 0.0, "formation_energy_with_spin_orbit_eV_per_atom": -1.675, "band_gap_with_spin_orbit_eV": 0.2, "dimensions_of_bonding": 3, "is_polar": false, "nearest_neighbours_Å": {"Cu–O": 1.87, "Ir–O": 1.95, "Ba–O": 2.69}, "neighbours": {"Ba": "11 O at 2.69 to 3.28 Å and 1 Cu at 2.99 Å [1 more O at 3.79 Å]", "Cu": "3 O (1 at 1.87 and 2 at 1.91 Å) and 1 Cu at 2.58 Å [CuO₃ trigonal plane]", "Ir": "6 O at 1.95 Å [IrO₆ octahedron, angles 85 to 95°]", "O1": "1 Cu at 1.87 Å, 1 Ir at 1.95 Å (Cu–O–Ir 135°) and 3 Ba (1 at 2.69 and 2 at 2.93 Å)", "O2": "1 Cu at 1.91 Å, 1 Ir at 1.95 Å (Cu–O–Ir 150°) and 4 Ba at 2.79 to 3.28 Å"}, "shortest_distances_of_other_pairs_Å": {"Ba–Ir": 3.5, "Cu–Ir": 3.53, "Ba–Ba": 3.84}, "lowest_mixture_of_other_formulas": [{"formula": "Ba4CuIr2O9", "space_group": "P1", "share_of_atoms": 0.727, "formation_energy_eV_per_atom": -2.085, "structure_is_by_analogy": true}, {"formula": "CuO", "space_group": "C2/c", "share_of_atoms": 0.273, "formation_energy_eV_per_atom": -0.813, "structure_is_from": "the Materials Project"}], "energy_above_that_mixture_meV_per_atom": 72}, "notes_on_the_results": {"notes": ["The crystal's relaxation began in space group R-3m with 11 atoms in the primitive cell, and didn't keep that symmetry.", "Through its 11 O, Ba shares faces with 4 Ba and 3 Ir, edges with 2 Ba, 4 Cu and 1 Ir, and corners with 10 Ba and 3 Cu. Through its 3 O, Cu shares edges with 4 Ba, and corners with 3 Ba and 3 Ir. Through its 6 O, Ir shares faces with 6 Ba, edges with 2 Ba, and corners with 6 Cu.", "The magnetic order is undecided, since the states that were compared may fill their orbitals differently.", "Occupations of the d shells' natural orbitals, out of 1 for each spin, with U = 3 eV on Cu: Cu, majority 1.00, 0.99, 0.98, 0.95 × 2 and minority 0.99 × 2, 0.96, 0.95, 0.92.", "The crystal has moments on Ir, which has no U, and in our tests on such compounds so narrow a gap in r²SCAN+U was typically a seventh of HSE06's."]}, "run_times": {"relaxation_and_ground_state": ["The learned potential PET-MAD, first guess at the structure, which DFT may not use (11 atoms): 18 s on 4 vCPUs (AMD EPYC).", "r²SCAN+U single point, 11 runs (11 atoms): from 10 s to 2.2 min (both of those: 5×5×5 k-mesh, spin-polarised, light settings) on 4 vCPUs (AMD EPYC), summing to 6.7 min.", "r²SCAN+U single point, 12 runs (spin-polarised): from 8 s (22 atoms, 108 k-points, light settings) to 36 s (22 atoms, 350 k-points) on 16 vCPUs (AMD EPYC), summing to 3.6 min.", "r²SCAN+U search for the lowest filling of the orbitals (11 atoms, 16 k-points, spin-polarised, light settings): 10 s on 4 vCPUs (AMD EPYC).", "r²SCAN+U relaxation, 4 runs (spin-polarised): from 19 s (11 atoms, 320 k-points, 5 steps) to 53 s (22 atoms, 140 k-points, 8 steps) on 16 vCPUs (AMD EPYC), summing to 2.3 min.", "r²SCAN+U single point with band energies, 4 runs (22 atoms, spin-polarised): from 15 s (36 k-points, bands at 12 k-points) to 67 s (350 k-points, bands at 142 k-points) on 16 vCPUs (AMD EPYC), summing to 3.0 min.", "r²SCAN+U+SOC single point with band energies, 2 runs (22 atoms, 36 k-points): 1.8 min (bands at 12 k-points) and 18 min (with a search for the band edges over many further k-points) on 16 vCPUs (AMD EPYC).", "Together these used 8.3 vCPU-hours."]}}